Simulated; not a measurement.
{"formula": "LaRh2Ir", "space_group": "R-3m", "property": "plasma frequency and Fermi velocity", "method": {"name": "r²SCAN", "program": "The DFT code and BoltzTraP2 26.3.1", "known_error": "In our tests on 28 metals, its plasma frequencies missed the measured ones by 13% in the median and were mostly too high, most of all in the magnets Fe and FeSn, at 1.7 and 2.6 times the measured."}, "notes": ["BoltzTraP2 interpolated the bands from 663 irreducible k-points. The sums over the Fermi surface are at 300 K, without spin–orbit coupling. The plasma frequency is Drude's, unscreened. All electrons are taken to have one mean free path λ, which isn't calculated. Correlations that make electrons heavier are left out."], "values": {"plasma_frequency_eV": 3.15, "rms_fermi_velocity_1e5_m_per_s": 2.85, "resistivity_times_mean_free_path_1e-16_ohm_m2": 15.2, "lowest_plasma_frequency_eV": 2.97, "highest_plasma_frequency_eV": 3.24, "resistivity_times_mean_free_path_along_best_axis_1e-16_ohm_m2": 14.5, "resistivity_times_mean_free_path_along_worst_axis_1e-16_ohm_m2": 16.8}, "structure": {"cell": {"a": 5.352, "c": 26.501}, "sites": [["La", "3a", 0, 0, 0], ["La", "6c", 0, 0, 0.1384], ["Rh", "18h", 0.164, 0.836, 0.4136], ["Ir", "3b", 0, 0, 0.5], ["Ir", "6c", 0, 0, 0.3315]], "relaxed_in": "r²SCAN", "starting_structure": "a calculated one from the Alexandria database"}, "ground_state": {"method": "r²SCAN", "program": "dft", "energy_above_hull_meV_per_atom": 50, "magnetic_order": "none"}, "notes_on_the_results": {"notes": ["The plasma frequency is 3.24 eV in the ab plane and 2.97 along c, with a root mean square of 3.15. On their own k-mesh, these sums have 0.85 states per eV and atom at the Fermi level.", "The resistivity times λ is 14.5 × 10⁻¹⁶ Ω m² in the ab plane and 16.8 along c, with a harmonic mean of 15.2."]}, "run_times": {"this_property": ["r²SCAN single point with band energies (12 atoms, 242 k-points, bands at 48 k-points): 39 s on 4 vCPUs (Intel Xeon).", "r²SCAN single point with band energies, 6 runs (12 atoms, 242 k-points): from 18 s (bands at 98 k-points) to 64 s (bands at 320 k-points) on 16 vCPUs (Intel Xeon), summing to 4.3 min.", "BoltzTraP2, band interpolation and Boltzmann transport, 4 runs (12 atoms, 8 bands): from 4 s (48 irreducible k-points) to 6 s (663 irreducible k-points) on 4 vCPUs (AMD EPYC), summing to 19 s.", "Together these used 72 vCPU-minutes."]}}